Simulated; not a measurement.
{"material": "amorphous Hf₅₀Zr₂₈La₂₂ oxide", "family": "amorphous high-κ oxides", "design": {"base": "Hf", "second": "Zr", "second_percent": 28, "third": "La", "third_percent": 22, "fourth": null, "fourth_percent": 0, "nitrogen": 0}, "nominal_atomic_percent": {"Hf": 17.3, "La": 7.61, "O": 65.4, "Zr": 9.69}, "method": "One cell of this glass, which learned potentials quenched from the melt and DFT then relaxed. One cell's values scatter about the glass's. Springs kept the hot anions from pairing. So fast a quench leaves more disorder than a real glass has, and the composition may really crystallise or unmix. VASP then calculated the cells in r²SCAN+rVV10 at one k-point, without spin. A cell counts as relaxed if no force is over 0.15 eV/Å. A learned potential proposes how the ions follow a strain or a field, and directions in which it slides are pinned. That can leave one cell's modulus a fifth too high. The moduli are Voigt's averages, an upper bound. Neighbours are counted within 1.32 times the cation's usual distance to its three nearest anions, and their means are over the cations. The mean bond length averages each kind of bond's median. The formation energy is from the elements' crystals and molecules, whose runs had their own cutoff and k-meshes, with no correction. The electrons' responses are plain r²SCAN's. The spectrum is of independent electrons on a finer mesh, with the empty bands raised by HSE06's shift. Tauc's line is fitted where α is 30,000 to 200,000 per cm, and no gap is given where it ends well below the cells' lowest transitions. The index is at 633 nm, from ε∞ in a finite field, with that spectrum's dispersion.", "check_against_measurements": {"summary": "Against measurements on dense films and bulk glasses of oxides and oxynitrides, this method's mean error, and its root-mean-square error in a change, were: density 1% low and 5% (45 cases); Young's modulus 18% low and 21% (29 cases); index 1% high and 3% (34 cases); dielectric constant κ 3% low and 37% (76 cases); Tauc gap 13% low and 23% (31 cases, and 1 with no value). Over amorphous materials of all sorts, they were 1% high and 2% for 50 bond lengths, and 1% high and 13% for 53 coordination numbers. No formation energy or thermal conductivity was compared.", "properties": {"density": {"bar": "met", "least_change_taken_as_resolved": "12%"}, "Young's modulus": {"bar": "missed, with an error in a change of 21% (23% among films), against a bar of 11% and 64% for predicting no change", "least_change_taken_as_resolved": "26%"}, "refractive index": {"bar": "missed, with an error in a change of 4.1% among films, against a bar of 3.5% and 19% for predicting no change", "least_change_taken_as_resolved": "7%"}, "dielectric constant κ": {"bar": "missed, with an error in a change of 37% (45% among films), against a bar of 15% and 90% for predicting no change", "least_change_taken_as_resolved": "57%"}, "Tauc gap": {"bar": "missed, with an error in a change of 23%, against a bar of 9% and 39% for predicting no change", "least_change_taken_as_resolved": "26%"}, "mean bond length": {"bar": "missed, with an error in a change of 2.7% among films, against a bar of 2% and 22% for predicting no change", "least_change_taken_as_resolved": "4%"}, "mean coordination number": {"bar": "missed, with an error in a change of 13% (15% among films), against a bar of 10% and 69% for predicting no change", "least_change_taken_as_resolved": "17%"}}}, "atoms_in_the_cell": {"Hf": 18, "La": 8, "O": 68, "Zr": 10}, "density_g_per_cm3": 7.64, "youngs_modulus_gpa": 130.811, "mean_coordination": 6.611, "mean_bond_length_angstrom": 2.216, "formation_energy_ev_per_atom": -3.736, "static_dielectric_constant": 22.836, "refractive_index": 2.117, "tauc_gap_ev": 5.186, "bulk_modulus_gpa": 112.447, "shear_modulus_gpa": 50.076, "electronic_dielectric_constant": 4.342, "hse06_gap_between_levels_at_gamma_ev": 4.907, "failures": [], "structure_from_the_learned_potential": {"cubic_cell_side_angstrom": 11.143, "positions_angstrom": {"Hf": [[7.757, 7.245, 11.101], [5.93, 10.414, 4.854], [1.268, 4.836, 0.326], [4.758, 9.667, 1.79], [3.881, 4.897, 8.677], [2.861, 7.556, 0.443], [3.029, 1.561, 3.941], [5.874, 1.583, 2.495], [0.782, 6.666, 5.633], [5.597, 2.338, 6.698], [9.389, 8.913, 5.32], [2.556, 1.195, 0.699], [0.081, 4.224, 7.941], [6.941, 7.321, 3.038], [9.282, 7.538, 8.471], [5.833, 4.476, 4.325], [0.047, 0.351, 3.194], [2.704, 4.023, 5.941]], "La": [[10.429, 7.249, 2.294], [8.407, 10.456, 1.586], [8.822, 1.702, 5.189], [8.53, 3.823, 1.224], [5.658, 7.568, 7.045], [2.216, 1.385, 8.425], [4.843, 4.354, 0.856], [1.445, 7.359, 8.734]], "O": [[4.53, 3.488, 9.845], [1.454, 1.634, 2.446], [0.549, 4.413, 5.823], [6.554, 8.224, 1.234], [3.063, 5.975, 10.252], [6.64, 0.576, 6.325], [0.501, 5.13, 9.657], [0.375, 8.662, 5.939], [11.075, 1.964, 4.573], [2.369, 10.206, 7.762], [4.596, 0.173, 3.538], [8.32, 6.219, 1.862], [5.664, 9.694, 8.228], [7.222, 0.556, 3.695], [10.753, 8.572, 9.386], [4.451, 8.804, 11.037], [2.829, 5.558, 1.582], [11.069, 2.301, 8.556], [8.698, 3.214, 10.127], [2.836, 1.961, 5.962], [2.506, 7.716, 4.93], [7.264, 9.157, 5.826], [4.519, 4.041, 6.922], [6.637, 3.549, 2.726], [1.86, 10.984, 4.42], [4.354, 9.624, 5.81], [5.689, 5.736, 8.58], [3.754, 7.875, 8.339], [11.063, 9.899, 1.857], [7.649, 8.367, 9.379], [0.896, 7.039, 0.597], [2.342, 3.569, 3.962], [5.723, 8.879, 3.516], [1.197, 0.399, 10.584], [7.155, 3.654, 5.687], [5.314, 5.932, 2.787], [3.417, 8.057, 2.291], [8.979, 0.765, 7.451], [9.447, 4.094, 4.169], [9.171, 9.207, 7.309], [2.037, 8.981, 10.362], [3.059, 10.639, 1.562], [7.901, 6.345, 7.356], [9.303, 8.416, 0.559], [10.736, 6.365, 7.42], [5.011, 2.536, 4.565], [3.95, 0.59, 10.322], [2.189, 3.145, 0.032], [1.056, 5.952, 3.719], [7.315, 0.482, 9.47], [9.876, 6.861, 4.944], [7.061, 6.118, 4.77], [10.964, 4.401, 1.685], [4.611, 1.303, 8.034], [3.997, 2.234, 2.028], [9.911, 10.651, 4.599], [8.978, 6.057, 9.838], [2.294, 5.947, 6.972], [9.707, 0.002, 10.593], [9.612, 1.258, 2.325], [2.165, 3.672, 7.982], [4.051, 5.343, 4.907], [6.129, 11.058, 1.3], [8.571, 8.561, 3.394], [6.87, 5.241, 10.95], [6.684, 2.921, 8.348], [6.328, 2.389, 0.538], [9.219, 4.067, 7.416]], "Zr": [[5.694, 1.669, 9.84], [2.353, 9.611, 5.774], [0.285, 3.715, 3.682], [7.546, 10.404, 7.823], [3.156, 6.405, 3.439], [0.109, 9.833, 10.915], [7.555, 4.737, 8.943], [8.734, 5.225, 5.758], [3.937, 9.662, 9.221], [9.323, 1.495, 9.283]]}}, "structure_relaxed_by_dft": {"cubic_cell_side_angstrom": 11.119, "positions_angstrom": {"Hf": [[7.721, 7.24, 11.062], [5.923, 10.397, 4.868], [1.285, 4.844, 0.306], [4.744, 9.667, 1.81], [3.867, 4.867, 8.664], [2.884, 7.551, 0.444], [3.016, 1.546, 3.914], [5.873, 1.592, 2.501], [0.78, 6.648, 5.61], [5.611, 2.318, 6.707], [9.371, 8.892, 5.29], [2.534, 1.196, 0.69], [0.097, 4.22, 7.908], [6.92, 7.303, 3.026], [9.272, 7.506, 8.435], [5.8, 4.469, 4.341], [0.037, 0.354, 3.173], [2.696, 3.985, 5.923]], "La": [[10.395, 7.215, 2.268], [8.374, 10.418, 1.586], [8.811, 1.689, 5.199], [8.518, 3.802, 1.262], [5.638, 7.53, 7.007], [2.177, 1.36, 8.41], [4.822, 4.336, 0.868], [1.448, 7.34, 8.733]], "O": [[4.545, 3.467, 9.831], [1.428, 1.66, 2.428], [0.548, 4.397, 5.796], [6.547, 8.245, 1.236], [3.062, 5.946, 10.243], [6.639, 0.566, 6.336], [0.52, 5.14, 9.616], [0.371, 8.651, 5.873], [11.05, 1.964, 4.56], [2.36, 10.163, 7.736], [4.6, 0.177, 3.535], [8.278, 6.214, 1.839], [5.646, 9.672, 8.184], [7.208, 0.561, 3.7], [10.73, 8.563, 9.354], [4.448, 8.801, 11.025], [2.819, 5.569, 1.579], [11.041, 2.312, 8.55], [8.691, 3.235, 10.13], [2.801, 1.926, 5.93], [2.52, 7.686, 4.943], [7.265, 9.133, 5.816], [4.504, 4.002, 6.907], [6.606, 3.565, 2.732], [1.835, 10.957, 4.367], [4.335, 9.602, 5.786], [5.675, 5.691, 8.521], [3.764, 7.835, 8.352], [11.025, 9.866, 1.873], [7.634, 8.377, 9.329], [0.907, 7.05, 0.569], [2.347, 3.564, 3.936], [5.727, 8.871, 3.518], [1.175, 0.409, 10.558], [7.142, 3.649, 5.682], [5.282, 5.928, 2.802], [3.426, 8.05, 2.295], [8.977, 0.735, 7.455], [9.419, 4.091, 4.121], [9.186, 9.166, 7.28], [2.052, 8.987, 10.346], [3.026, 10.627, 1.591], [7.889, 6.315, 7.348], [9.292, 8.404, 0.528], [10.716, 6.355, 7.398], [4.992, 2.532, 4.573], [3.93, 0.573, 10.313], [2.211, 3.151, 0.024], [1.054, 5.945, 3.703], [7.301, 0.473, 9.47], [9.85, 6.839, 4.935], [7.025, 6.123, 4.778], [10.946, 4.417, 1.663], [4.594, 1.291, 8.03], [3.99, 2.222, 2.018], [9.873, 10.642, 4.572], [8.957, 6.059, 9.828], [2.264, 5.913, 6.969], [9.683, 11.116, 10.579], [9.579, 1.292, 2.306], [2.164, 3.645, 7.965], [4.024, 5.334, 4.922], [6.109, 11.054, 1.286], [8.555, 8.529, 3.373], [6.811, 5.272, 10.907], [6.701, 2.888, 8.344], [6.346, 2.394, 0.552], [9.212, 4.048, 7.382]], "Zr": [[5.678, 1.645, 9.848], [2.331, 9.6, 5.746], [0.287, 3.704, 3.65], [7.552, 10.333, 7.848], [3.158, 6.401, 3.437], [0.106, 9.787, 10.9], [7.536, 4.724, 8.934], [8.701, 5.202, 5.731], [3.933, 9.651, 9.195], [9.298, 1.501, 9.281]]}}, "run_times": ["melt and quench on the learned potential PET-MAD-S 1.6 (with VASP's single points, to correct its pressure), 6 runs (101 to 104 atoms): 7,630 to 10,573 s each on 4 vCPUs (AMD EPYC).", "r²SCAN+rVV10 relaxation in VASP, 6 runs (101 to 104 atoms): 659 to 5,463 s each on 16 vCPUs (AMD EPYC, Intel Xeon).", "r²SCAN response to a field in VASP, 4 runs (101 to 104 atoms): 3,522 to 4,823 s each on 16 vCPUs (AMD EPYC).", "r²SCAN+rVV10 force constants in VASP, 4 runs (101 to 104 atoms): 883 to 1,764 s each on 16 vCPUs (AMD EPYC, Intel Xeon).", "r²SCAN+rVV10 elastic constants in VASP, 6 runs (101 to 104 atoms): 1,213 to 3,325 s each on 16 vCPUs (AMD EPYC, Intel Xeon).", "HSE06 levels in VASP, 4 runs (101 to 104 atoms): 525 to 743 s each on 16 vCPUs (AMD EPYC, Intel Xeon).", "r²SCAN optical spectrum in VASP, 4 runs (101 to 104 atoms): 1,282 to 2,280 s each on 16 vCPUs (AMD EPYC)."]}